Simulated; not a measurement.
{"material": "amorphous Ge₂₅As₂₂Se₅₃", "family": "selector and phase-change alloys", "design": {"base": "Se", "second": "As", "second_percent": 22, "third": "Ge", "third_percent": 25, "fourth": null, "fourth_percent": 0}, "nominal_atomic_percent": {"As": 22.0, "Ge": 25.0, "Se": 53.0}, "method": "One cell of this glass, which learned potentials quenched from the melt and DFT then relaxed. One cell's values scatter about the glass's. The melts were cooled under a load, which was chosen to bring six trial glasses near their measured densities. So fast a quench leaves more disorder than a real glass has, and the composition may really crystallise or unmix. VASP then calculated the cells in r²SCAN+rVV10 at one k-point, without spin. A cell counts as relaxed if no force is over 0.15 eV/Å. A learned potential proposes how the ions follow a strain or a field, and directions in which it slides are pinned. That can leave one cell's modulus a fifth too high. The moduli are Voigt's averages, an upper bound. Neighbours are counted within 0.4 Å of the sum of their covalent radii but not across four-membered rings, and their means are over the atoms. The mean bond length averages each kind of bond's median. The formation energy is from the elements' crystals and molecules, whose runs had their own cutoff and k-meshes, with no correction. The electrons' responses are plain r²SCAN's. The spectrum is of independent electrons on a finer mesh, with the empty bands raised by HSE06's shift. Tauc's line is fitted where α is 100,000 to 400,000 per cm. The index is at 1550 nm, from that spectrum alone. The index leaves out the defects' absorption, below the Tauc gap or under 0.25 eV in r²SCAN. A nearly gapless cell's index can be a fifth from the others'.", "check_against_measurements": {"summary": "Against measurements on chalcogenide films and glasses, this method's mean error, and its root-mean-square error in a change, were: density 3% low and 4% (32 cases, and 1 with no value); Young's modulus 14% low and 20% (32 cases); index 7% high and 11% (18 cases); dielectric constant κ 4% high and 24% (8 cases, and 2 with no value); Tauc gap 22% low and 29% (27 cases). Over amorphous materials of all sorts, they were 1% high and 2% for 50 bond lengths, and 1% high and 13% for 53 coordination numbers. Between like materials the Tauc gap did no better than predicting no change. There were too few cases to judge dielectric constant κ. No formation energy or thermal conductivity was compared.", "properties": {"density": {"bar": "met", "least_change_taken_as_resolved": "10%"}, "Young's modulus": {"bar": "missed, with an error in a change of 20%, against a bar of 13% and 44% for predicting no change", "least_change_taken_as_resolved": "22%"}, "refractive index": {"bar": "missed, with an error in a change of 11%, against a bar of 3.5% and 22% for predicting no change", "least_change_taken_as_resolved": "13%"}, "mean bond length": {"bar": "missed, with an error in a change of 2.7% among films, against a bar of 2% and 22% for predicting no change", "least_change_taken_as_resolved": "4%"}, "mean coordination number": {"bar": "missed, with an error in a change of 13% (15% among films), against a bar of 10% and 69% for predicting no change", "least_change_taken_as_resolved": "17%"}}, "failed": {"Tauc gap, between like materials": "an error in a change of 29%, against a bar of 9% and 24% for predicting no change"}}, "atoms_in_the_cell": {"As": 22, "Ge": 25, "Se": 53}, "density_g_per_cm3": 4.329, "youngs_modulus_gpa": 17.798, "mean_coordination": 2.74, "mean_bond_length_angstrom": 2.417, "formation_energy_ev_per_atom": -0.121, "bulk_modulus_gpa": 13.378, "shear_modulus_gpa": 6.962, "failures": [], "structure_from_the_learned_potential": {"cubic_cell_side_angstrom": 14.182, "positions_angstrom": {"As": [[6.01, 12.86, 7.257], [8.547, 9.255, 10.115], [3.656, 5.109, 0.4], [7.755, 1.485, 6.804], [13.102, 12.59, 6.343], [2.983, 3.585, 10.318], [6.259, 0.732, 8.6], [4.071, 1.661, 11.516], [6.708, 4.111, 10.784], [7.587, 5.893, 9.272], [12.69, 10.627, 3.52], [12.695, 0.809, 5.759], [2.67, 1.826, 13.515], [4.907, 8.176, 5.502], [0.545, 1.837, 12.201], [3.555, 1.768, 4.772], [8.47, 13.277, 6.801], [10.64, 0.407, 8.908], [3.961, 8.394, 2.25], [0.507, 7.567, 8.749], [1.588, 7.216, 6.531], [12.036, 12.509, 8.546]], "Ge": [[10.513, 9.207, 1.361], [10.486, 0.783, 12.398], [12.26, 8.09, 3.876], [10.074, 4.152, 11.623], [0.124, 10.714, 10.133], [8.652, 12.583, 11.892], [2.653, 0.572, 8.359], [6.115, 4.449, 2.708], [6.548, 9.442, 8.614], [13.296, 2.068, 0.045], [1.732, 8.256, 1.285], [10.323, 6.037, 1.859], [5.153, 7.074, 0.602], [6.219, 1.595, 4.837], [3.193, 6.082, 2.695], [0.758, 9.409, 12.802], [0.88, 1.769, 5.768], [1.627, 0.007, 1.821], [12.719, 3.466, 3.497], [4.934, 6.568, 7.342], [11.154, 6.507, 9.532], [5.455, 12.063, 1.178], [6.807, 13.738, 3.63], [3.264, 13.481, 4.829], [7.32, 9.697, 13.938]], "Se": [[13.955, 13.021, 9.88], [1.024, 4.118, 11.679], [3.102, 13.88, 10.503], [12.368, 7.684, 1.33], [2.215, 10.34, 11.184], [13.804, 3.941, 1.394], [5.533, 11.499, 9.167], [7.963, 5.185, 12.488], [4.571, 5.054, 11.426], [7.087, 10.232, 1.979], [13.978, 9.742, 8.011], [1.442, 12.631, 3.568], [11.164, 11.385, 1.856], [10.717, 12.694, 13.05], [2.331, 2.113, 2.691], [1.447, 7.213, 13.329], [9.712, 8.138, 3.352], [2.58, 12.779, 7.016], [7.012, 6.519, 2.027], [10.989, 4.976, 3.978], [12.909, 6.13, 7.975], [5.222, 3.38, 0.824], [4.424, 2.055, 7.79], [11.774, 1.232, 3.638], [12.872, 9.631, 11.701], [11.894, 1.52, 10.635], [9.172, 11.562, 9.818], [10.256, 8.521, 8.607], [11.166, 1.951, 7.182], [8.214, 0.75, 11.714], [11.44, 11.11, 5.516], [0.789, 10.387, 0.788], [5.042, 7.771, 9.398], [8.774, 12.74, 4.488], [2.891, 5.383, 7.468], [7.731, 3.157, 3.766], [10.906, 2.299, 14.16], [9.466, 8.845, 13.444], [4.36, 4.845, 4.326], [6.627, 11.618, 12.667], [11.557, 6.196, 11.799], [0.049, 3.987, 5.253], [6.849, 9.348, 6.258], [3.012, 13.708, 14.134], [13.595, 14.062, 0.931], [5.044, 12.073, 3.967], [2.975, 9.209, 6.52], [9.679, 4.649, 8.961], [0.899, 6.732, 2.986], [6.787, 5.122, 7.136], [0.782, 1.986, 8.232], [5.753, 8.274, 12.856], [6.928, 14.021, 1.324]]}}, "structure_relaxed_by_dft": {"cubic_cell_side_angstrom": 14.316, "positions_angstrom": {"As": [[6.081, 12.969, 7.39], [8.523, 9.312, 10.26], [3.798, 5.177, 0.433], [7.778, 1.523, 7.034], [13.295, 12.691, 6.387], [2.973, 3.55, 10.406], [6.206, 0.71, 8.74], [4.074, 1.644, 11.624], [6.66, 4.157, 10.878], [7.557, 5.907, 9.327], [12.909, 10.78, 3.486], [12.966, 0.793, 5.703], [2.672, 1.864, 13.632], [4.826, 8.251, 5.641], [0.557, 1.768, 12.319], [3.52, 1.77, 4.873], [8.554, 13.44, 7.007], [10.766, 0.492, 8.858], [4.111, 8.459, 2.294], [0.355, 7.615, 8.813], [1.453, 7.287, 6.582], [12.068, 12.645, 8.531]], "Ge": [[10.672, 9.363, 1.328], [10.696, 0.837, 12.357], [12.446, 8.216, 3.796], [9.934, 4.106, 11.7], [14.301, 10.788, 10.261], [8.785, 12.722, 11.977], [2.624, 0.491, 8.457], [6.244, 4.48, 2.778], [6.528, 9.5, 8.736], [13.492, 2.083, 0.021], [1.903, 8.317, 1.268], [10.572, 6.123, 1.859], [5.325, 7.137, 0.647], [6.303, 1.698, 5.005], [3.309, 6.155, 2.72], [0.813, 9.451, 12.904], [0.966, 1.855, 5.846], [1.672, 0.011, 1.826], [12.999, 3.552, 3.478], [4.858, 6.61, 7.456], [11.13, 6.462, 9.642], [5.447, 12.182, 1.44], [6.891, 13.962, 3.807], [3.249, 13.617, 4.901], [7.399, 9.912, 14.15]], "Se": [[13.896, 13.105, 10.019], [1.031, 4.072, 11.796], [3.034, 13.991, 10.627], [12.537, 7.827, 1.247], [2.137, 10.471, 11.217], [13.989, 4.013, 1.325], [5.518, 11.569, 9.284], [7.917, 5.354, 12.506], [4.527, 5.082, 11.518], [7.194, 10.377, 2.092], [13.946, 9.817, 8.135], [1.464, 12.759, 3.585], [11.416, 11.534, 1.802], [10.931, 12.87, 13.001], [2.327, 2.103, 2.756], [1.605, 7.287, 13.431], [9.91, 8.231, 3.327], [2.608, 12.843, 7.09], [7.191, 6.524, 2.03], [11.35, 5.138, 4.009], [12.869, 6.195, 8.025], [5.283, 3.402, 0.911], [4.366, 1.969, 7.804], [12.113, 1.294, 3.578], [13.0, 9.594, 11.875], [12.056, 1.642, 10.567], [9.206, 11.6, 9.91], [10.234, 8.511, 8.777], [11.254, 1.866, 6.996], [8.415, 0.77, 11.684], [11.626, 11.301, 5.464], [0.927, 10.43, 0.763], [5.048, 7.788, 9.525], [8.811, 12.875, 4.694], [2.785, 5.459, 7.515], [7.865, 3.193, 3.859], [11.115, 2.343, 14.15], [9.519, 9.014, 13.589], [4.466, 4.918, 4.379], [6.774, 11.854, 12.884], [11.568, 6.036, 11.889], [0.186, 4.058, 5.242], [6.778, 9.424, 6.362], [3.133, 13.893, 14.307], [13.795, 14.176, 0.851], [5.126, 12.254, 4.15], [2.861, 9.27, 6.683], [9.646, 4.625, 9.012], [1.014, 6.832, 2.996], [6.674, 5.108, 7.213], [0.737, 1.89, 8.3], [5.834, 8.464, 13.072], [6.956, 14.145, 1.487]]}}, "run_times": ["melt and quench on a learned NEP in LAMMPS, and an anneal on PET-MAD-S 1.6, 6 runs (100 atoms): 1,054 to 1,286 s each on 4 vCPUs (AMD EPYC).", "r²SCAN+rVV10 relaxation in VASP, 6 runs (100 atoms): 457 to 1,302 s each on 16 vCPUs (AMD EPYC, Intel Xeon).", "r²SCAN response to a field in VASP, 4 runs (100 atoms): 1,257 to 2,899 s each on 16 vCPUs (AMD EPYC, Intel Xeon).", "r²SCAN+rVV10 force constants in VASP, 4 runs (100 atoms): 488 to 794 s each on 16 vCPUs (AMD EPYC).", "r²SCAN+rVV10 elastic constants in VASP, 5 runs (100 atoms): 843 to 1,632 s each on 16 vCPUs (AMD EPYC).", "HSE06 levels in VASP, 4 runs (100 atoms): 219 to 263 s each on 16 vCPUs (AMD EPYC, Intel Xeon).", "r²SCAN optical spectrum in VASP, 4 runs (100 atoms): 509 to 682 s each on 16 vCPUs (AMD EPYC).", "r²SCAN+rVV10 elastic constants in VASP, with no result: 329 s on 16 vCPUs (Intel Xeon)."]}